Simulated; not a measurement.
{"formula": "Ti2V4O9", "space_group": "P-3c1", "property": "phonon spectrum", "method": {"name": "harmonic phonons by finite displacements in r²SCAN+U", "program": "The DFT code for the forces and phonopy 4.13 for the interpolation, with our own scripts for the force constants and sums", "known_error": "In our tests of r²SCAN on magnetic insulators, mostly with a U, the highest optical frequency at Γ, without any longitudinal shift, was typically 1% from the measured one and at worst 35% (17 crystals), and the entropy, which lacks the spins' part, up to 22% too low (4)."}, "notes": ["The force constants are from frozen waves at 4 distinct wavevectors, on a superlattice that is at least 10 Å across.", "The LO–TO splitting is from Born charges and ε∞ found by perturbation theory with PBEsol+U, on the crystal as relaxed in PBEsol+U, with a U of 2.4 eV on V, so the longitudinal modes and the highest frequency are less sure than the rest.", "The optical frequencies at Γ are without the shift of the longitudinal modes.", "The sums over the modes are given whether or not the crystal survives to each temperature, and leave out anharmonicity, thermal expansion and the spins' part.", "An instability between the calculated wavevectors could be missed, as could a weak one to a uniform strain.", "The Debye temperature is that of a Debye spectrum with the same mean frequency, and can lie far from the usual one, which rests on the sound waves.", "The dispersion's lines are in the reciprocal axes of the conventional cell, and run from Γ up to the wave that doubles the primitive cell. A point with * is interpolated, which is least sure for the lowest branches, and can make a real mode imaginary. At ζ = 0 the longitudinal modes have their shift for that direction.", "The remaining notes are on the crystal's structure and ground state.", "In our tests on oxides, the gap in r²SCAN with a U missed measured ones by 0.5 eV on average, and was about as often too wide as too narrow.", "r²SCAN+U can choose the wrong magnetic order, or give one to a crystal that really has none."], "values": {"has_imaginary_modes": false, "highest_frequency_cm-1": 680, "optical_frequencies_at_gamma_cm-1": [103, 103, 123, 123, 177, 179, 184, 184, 218, 222, 222, 225, 225, 241, 241, 257, 257, 260, 266, 266, 266, 268, 293, 293, 301, 301, 315, 324, 324, 326, 326, 332, 340, 340, 347, 350, 350, 351, 361, 361, 362, 362, 365, 370, 370, 375, 375, 396, 400, 407, 418, 435, 435, 437, 437, 439, 463, 463, 465, 468, 468, 469, 469, 474, 474, 476, 493, 500, 545, 545, 559, 559, 563, 563, 568, 568, 577, 577, 582, 582, 586, 586, 623, 628, 644, 645, 667], "highest_longitudinal_frequency_at_gamma_cm-1": 675, "frequencies_at_zone_boundary_cm-1": {"A": [58, 58, 58, 58, 97, 97, 160, 160, 160, 160, 219, 219, 223, 223, 231, 231, 231, 231, 264, 264, 266, 266, 266, 266, 289, 289, 295, 295, 295, 295, 326, 326, 326, 326, 330, 330, 343, 343, 343, 343, 364, 364, 364, 364, 372, 372, 372, 372, 380, 380, 387, 387, 413, 413, 436, 436, 436, 436, 465, 465, 465, 465, 471, 471, 473, 473, 473, 473, 496, 496, 538, 538, 560, 560, 560, 560, 573, 573, 573, 573, 584, 584, 584, 584, 623, 623, 645, 645, 667, 667], "M": [139, 141, 145, 148, 159, 168, 168, 168, 176, 178, 188, 191, 196, 213, 215, 217, 221, 230, 236, 238, 266, 270, 273, 274, 279, 286, 286, 291, 292, 297, 304, 308, 312, 320, 323, 328, 333, 339, 342, 344, 347, 360, 360, 363, 363, 374, 377, 387, 390, 392, 402, 403, 411, 411, 422, 422, 438, 439, 458, 460, 465, 474, 475, 477, 480, 480, 488, 492, 494, 495, 500, 524, 527, 528, 532, 552, 554, 555, 565, 566, 568, 569, 622, 626, 644, 646, 655, 659, 663, 680], "L": [139, 139, 148, 148, 163, 163, 167, 167, 179, 179, 193, 193, 200, 200, 215, 215, 223, 223, 242, 242, 264, 264, 274, 274, 286, 286, 289, 289, 297, 297, 302, 302, 321, 321, 324, 324, 334, 334, 337, 337, 349, 349, 366, 366, 369, 369, 383, 383, 394, 394, 405, 405, 409, 409, 422, 422, 438, 438, 459, 459, 468, 468, 476, 476, 481, 481, 490, 490, 494, 494, 511, 511, 527, 527, 545, 545, 556, 556, 565, 565, 569, 569, 624, 624, 645, 645, 658, 658, 670, 670]}, "dispersion_cm-1": {"(ζ, 0, 0)": {"ζ = 0": [0, 0, 0, 103, 104, 123, 123, 177, 179, 184, 184, 218, 222, 223, 225, 225, 241, 241, 257, 257, 260, 266, 266, 268, 268, 293, 294, 301, 301, 315, 324, 324, 326, 328, 332, 340, 340, 347, 350, 351, 357, 361, 361, 362, 365, 370, 370, 370, 375, 394, 396, 400, 407, 418, 435, 435, 437, 439, 445, 463, 463, 465, 468, 469, 469, 473, 474, 476, 493, 500, 516, 545, 545, 559, 559, 563, 568, 568, 571, 577, 577, 582, 583, 586, 623, 628, 644, 645, 667, 675], "ζ = 1/4*": [80, 86, 121, 128, 135, 140, 151, 180, 181, 201, 203, 206, 212, 212, 217, 218, 231, 232, 236, 240, 254, 260, 269, 275, 278, 283, 289, 293, 298, 307, 307, 311, 319, 323, 331, 334, 341, 341, 344, 350, 354, 355, 359, 365, 368, 376, 381, 386, 393, 395, 398, 400, 402, 415, 423, 437, 437, 439, 458, 461, 463, 465, 468, 469, 472, 475, 476, 480, 499, 507, 515, 522, 523, 540, 553, 555, 563, 563, 572, 573, 575, 577, 600, 600, 637, 640, 652, 652, 664, 679], "ζ = 1/2": [139, 141, 145, 148, 159, 168, 168, 168, 176, 178, 188, 191, 196, 213, 215, 217, 221, 230, 236, 238, 266, 270, 273, 274, 279, 286, 286, 291, 292, 297, 304, 308, 312, 320, 323, 328, 333, 339, 342, 344, 347, 360, 360, 363, 363, 374, 377, 387, 390, 392, 402, 403, 411, 411, 422, 422, 438, 439, 458, 460, 465, 474, 475, 477, 480, 480, 488, 492, 494, 495, 500, 524, 527, 528, 532, 552, 554, 555, 565, 566, 568, 569, 622, 626, 644, 646, 655, 659, 663, 680]}, "(ζ, ζ, 0)": {"ζ = 0": [0, 0, 0, 103, 104, 123, 123, 177, 179, 184, 184, 218, 222, 223, 225, 225, 241, 241, 257, 257, 260, 266, 266, 268, 268, 293, 294, 301, 301, 315, 324, 324, 326, 328, 332, 340, 340, 347, 350, 351, 357, 361, 361, 362, 365, 370, 370, 370, 375, 394, 396, 400, 407, 418, 435, 435, 437, 439, 445, 463, 463, 465, 468, 469, 469, 473, 474, 476, 493, 500, 516, 545, 545, 559, 559, 563, 568, 568, 571, 577, 577, 582, 583, 586, 623, 628, 644, 645, 667, 675], "ζ = 1/3*": [157, 157, 160, 166, 166, 166, 167, 167, 172, 172, 181, 191, 192, 192, 209, 212, 212, 220, 234, 234, 246, 258, 258, 278, 291, 291, 311, 311, 311, 312, 312, 315, 316, 316, 322, 322, 329, 337, 337, 343, 352, 355, 355, 358, 369, 371, 373, 373, 386, 386, 393, 393, 396, 412, 434, 434, 439, 439, 462, 463, 471, 471, 477, 477, 478, 480, 497, 497, 499, 500, 500, 506, 525, 538, 538, 538, 551, 551, 562, 562, 566, 566, 640, 644, 644, 653, 655, 655, 655, 666], "ζ = 1/2": [139, 141, 145, 148, 159, 168, 168, 168, 176, 178, 188, 191, 196, 213, 215, 217, 221, 230, 236, 238, 266, 270, 273, 274, 279, 286, 286, 291, 292, 297, 304, 308, 312, 320, 323, 328, 333, 339, 342, 344, 347, 360, 360, 363, 363, 374, 377, 387, 390, 392, 402, 403, 411, 411, 422, 422, 438, 439, 458, 460, 465, 474, 475, 477, 480, 480, 488, 492, 494, 495, 500, 524, 527, 528, 532, 552, 554, 555, 565, 566, 568, 569, 622, 626, 644, 646, 655, 659, 663, 680]}, "(0, 0, ζ)": {"ζ = 0": [0, 0, 0, 103, 103, 123, 123, 177, 179, 184, 184, 221, 222, 222, 225, 225, 241, 241, 257, 257, 260, 266, 266, 266, 268, 293, 293, 301, 301, 315, 324, 324, 326, 326, 332, 340, 340, 347, 350, 350, 351, 361, 361, 362, 362, 365, 370, 370, 375, 375, 396, 400, 409, 418, 435, 435, 437, 437, 463, 463, 465, 468, 468, 469, 469, 474, 474, 476, 493, 500, 528, 545, 559, 559, 563, 563, 568, 568, 577, 577, 582, 582, 586, 586, 615, 623, 644, 645, 653, 667], "ζ = 1/4*": [29, 29, 50, 84, 84, 139, 139, 140, 177, 177, 206, 221, 224, 224, 225, 225, 238, 238, 260, 260, 261, 267, 268, 268, 272, 293, 293, 299, 299, 309, 322, 322, 326, 332, 332, 335, 335, 340, 350, 350, 359, 359, 364, 367, 367, 369, 369, 374, 374, 374, 392, 397, 410, 416, 435, 435, 436, 436, 464, 464, 466, 466, 467, 471, 471, 474, 474, 474, 494, 498, 531, 543, 559, 559, 562, 562, 570, 570, 575, 575, 583, 583, 586, 586, 619, 624, 644, 645, 658, 669], "ζ = 1/2": [58, 58, 58, 58, 97, 97, 160, 160, 160, 160, 219, 219, 223, 223, 231, 231, 231, 231, 264, 264, 266, 266, 266, 266, 289, 289, 295, 295, 295, 295, 326, 326, 326, 326, 330, 330, 343, 343, 343, 343, 364, 364, 364, 364, 372, 372, 372, 372, 380, 380, 387, 387, 413, 413, 436, 436, 436, 436, 465, 465, 465, 465, 471, 471, 473, 473, 473, 473, 496, 496, 538, 538, 560, 560, 560, 560, 573, 573, 573, 573, 584, 584, 584, 584, 623, 623, 645, 645, 667, 667]}}, "density_of_states": {"bin_width_cm-1": 40, "percent_of_modes": [0, 0, 1, 4, 7, 8, 6, 10, 10, 11, 7, 10, 5, 6, 6, 2, 6]}, "mean_frequency_cm-1": 381, "mean_frequency_by_element_cm-1": {"Ti": 299, "V": 283, "O": 443}, "debye_temperature_of_the_mean_frequency_K": 731, "widest_gap_cm-1": 0, "zero_point_energy_meV_per_atom": 70.9, "vibrational_free_energy_meV_per_atom": {"50 K": 71, "100 K": 70, "200 K": 64, "298 K": 52, "600 K": -22, "1000 K": -175}, "vibrational_entropy_J_per_K_mol_atoms": {"50 K": 0.3, "100 K": 2.3, "200 K": 9.0, "298 K": 15.6, "600 K": 30.4, "1000 K": 42.6}, "isochoric_heat_capacity_J_per_K_mol_atoms": {"50 K": 1.1, "100 K": 5.4, "200 K": 14.1, "298 K": 18.7, "600 K": 23.1, "1000 K": 24.2}, "isochoric_specific_heat_at_298_K_J_per_g_K": 0.632, "mean_on_site_force_constant_N_per_m": {"Ti": 306, "V": 274, "O": 202}, "rms_displacement_along_one_axis_at_298_K_Å": {"Ti": 0.061, "V": 0.058, "O": 0.069}, "rms_displacement_along_one_axis_at_0_K_Å": {"Ti": 0.038, "V": 0.037, "O": 0.052}, "rms_displacement_by_axis_at_298_K_Å": {"Ti": {"c": 0.057, "perpendicular to c": 0.062}, "V": {"c": 0.058, "perpendicular to c": 0.058}, "O": {"c": 0.071, "perpendicular to c": 0.068}}}, "structure": {"cell": {"a": 5.069, "c": 13.889}, "sites": [["Ti", "4c", 0, 0, 0.1473], ["V", "4d", "1/3", "2/3", 0.01], ["V", "4d", "1/3", "2/3", 0.3179], ["O", "6f", 0.2983, 0, 0.25], ["O", "12g", 0.0223, 0.3453, 0.9142]], "relaxed_in": "r²SCAN+U (U = 1.4 eV on Ti and 1 eV on V)", "starting_structure": "a calculated one from the Alexandria database"}, "ground_state": {"method": "r²SCAN+U", "program": "dft", "energy_above_hull_meV_per_atom": 0, "magnetic_order": "antiferromagnetic"}, "notes_on_the_results": {"notes": ["The zone's boundary is listed only where a wave doubles the cell. The softest mode there has 46% of its kinetic energy on V, 31% on O and 23% on Ti, and moves the atoms mostly perpendicular to c.", "The spectrum has no gap wider than 6 cm⁻¹.", "The forces are those of its calculated antiferromagnetic order at 0 K."]}, "run_times": {"this_property": ["r²SCAN+U single point, 71 runs (spin-polarised): from 54 s (30 atoms, 256 k-points) to 7.5 min (60 atoms, 128 k-points) on 16 vCPUs (AMD EPYC), summing to 6.2 h.", "PBEsol+U single point, 4 runs (30 atoms, spin-polarised): from 18 s (36 k-points) to 5.1 min (256 k-points) on 4 vCPUs, summing to 6.3 min.", "PBEsol+U search for the lowest filling of the orbitals (30 atoms, 9 k-points, spin-polarised, light settings): 79 s on 4 vCPUs (AMD EPYC 7R43).", "PBEsol+U relaxation (30 atoms, 72 k-points, spin-polarised, 6 steps): 2.2 min on 4 vCPUs (Intel Xeon Platinum 8375C).", "PBEsol+U single point with band energies, 2 runs (30 atoms, 144 k-points, spin-polarised): 44 s (bands at 15 k-points) and 2.1 min (bands at 55 k-points) on 4 vCPUs (Intel Xeon).", "PBEsol+U DFPT permittivity and Born charges with their ground state (30 atoms, 72 k-points, further k-points of its own for the field's response, spin-polarised): 1.9 min on 16 vCPUs (AMD EPYC).", "phonopy, phonon spectrum and thermal properties from given force constants (30 atoms): 9 s on 4 vCPUs (AMD EPYC).", "phonopy, phonon density of states from given force constants (30 atoms): 5 s on 4 vCPUs (AMD EPYC).", "phonopy, phonon dispersion from given force constants (30 atoms): 2 s on 4 vCPUs (AMD EPYC).", "Together these used 101 vCPU-hours."]}}